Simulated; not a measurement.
{"formula": "InSb0.933N0.067", "space_group": "F-43m", "property": "random alloy", "of": {"alloy": "InSb1-xNx", "x": 0.067}, "method": {"name": "r²SCAN+rVV10 on a special quasirandom cell of 90 atoms, at 0 K and without the entropy of mixing; the gap is HSE06's without spin–orbit coupling, self-consistent on one k-point, plus what a dense mesh adds in the end members, and with degenerate band edges averaged", "program": "The DFT code, and icet 4.0 for the arrangement", "known_error": "In our tests on 14 alloys of tetrahedral semiconductors, the gap (with spin–orbit coupling, where that was calculated) was on average 0.2 eV narrower than the measured one (mostly at low temperature)."}, "notes": ["In our tests two codes' mixing energies differed by up to 1.3 meV per atom, which here would be 0.04 eV in the interaction parameter.", "The cell holds only 3 N atoms, so it is a rough stand-in for a random alloy.", "The distances are means over each shared site's 4 nearest atoms.", "The formation energy is relative to fcc In, rhombohedral Sb and N₂ molecules.", "Our list of phases has no other structure of this formula, so none was compared."], "structure": {"cell": {"a": 6.408}, "sites": [["In", "4a", 0, 0, 0], [{"Sb": 0.933, "N": 0.067}, "4c", 0.25, 0.25, 0.25]], "relaxed_in": "r²SCAN+rVV10", "starting_structure": "one between the relaxed InSb and InN, both begun in the structure of InSb, which is a measured one from the Crystallography Open Database"}, "values": {"band_gap_eV": 0, "band_gap_with_spin_orbit_eV": 0, "bowing_at_this_x_eV": null, "end_members_gaps_in_this_structure_eV": {"InSb": 0.37, "InN": 0.5}, "mixing_energy_meV_per_atom": 49.4, "interaction_parameter_eV_per_shared_site": 1.587, "formation_energy_eV_per_atom": -0.147, "density_g_per_cm3": 5.79, "volume_Å3_per_atom": 32.88, "volume_above_vegards_law_percent": -0.5, "mean_nearest_neighbour_distances_Å": {"In–Sb": 2.82, "In–N": 2.26}}, "ground_state": {"method": "r²SCAN+rVV10", "program": "dft", "energy_above_hull_meV_per_atom": 49}, "notes_on_the_results": {"notes": ["The bowing has no value, since the alloy has no gap. Taken as they stand, the gaps would give 8.36 eV.", "The structure is the supercell's average, in InSb's symmetry, and the atoms lie up to 0.77 Å from its sites. A learned potential took the relaxation's first steps, and DFT finished it."]}, "run_times": {"this_property": ["The learned potential PET-MAD, first guess at the structure, which DFT may not use, 2 runs (2 atoms): 9 to 12 s each on 4 vCPUs.", "r²SCAN+rVV10 single point, 10 runs (2 atoms): from 4 s (12×12×12 k-mesh, light settings) to 16 s (5×5×5 k-mesh, spin-polarised) on 4 vCPUs, summing to 77 s.", "r²SCAN+rVV10 relaxation, 3 runs (2 atoms): from 8 s (14×14×14 k-mesh, 5 steps) to 10 s (11×11×11 k-mesh, 4 steps) on 4 vCPUs, summing to 27 s.", "r²SCAN+rVV10 relaxation (90 atoms, 2×2×2 k-mesh, 5 steps): 3.4 min on 16 vCPUs (AMD EPYC).", "r²SCAN+rVV10 single point with band energies, 8 runs (2 atoms): from 3 s (11×11×11 k-mesh, bands at 2 k-points) to 13 s (7×7×7 k-mesh, bands at 72 k-points) on 4 vCPUs, summing to 54 s.", "r²SCAN+rVV10 single point with band energies (90 atoms, 1 k-point, bands at 1 k-point): 33 s on 16 vCPUs (AMD EPYC).", "r²SCAN+rVV10+SOC single point with band energies, 3 runs (2 atoms): from 5 s (45 k-points, bands at 1 k-point) to 14 s (6×6×6 k-mesh, bands at 7 k-points) on 4 vCPUs, summing to 27 s.", "r²SCAN+rVV10+SOC single point with band energies (90 atoms, 1 k-point, bands at 1 k-point): 3.6 min on 16 vCPUs (Intel Xeon).", "The learned potential PET-MAD, relaxations of the shaken end members, with the choice of their supercell (90 atoms): 29 s on 4 vCPUs (Intel Xeon).", "HSE06 single point with band energies, 4 runs (2 atoms, bands at 1 k-point): from 8 s (45 k-points) to 14 s (6×6×6 k-mesh) on 16 vCPUs (AMD EPYC), summing to 42 s.", "icet and the learned potential PET-MAD, search for a special quasirandom structure, and its relaxation to start DFT from (90 atoms): 29 s on 4 vCPUs (Intel Xeon).", "HSE06 single point with unfolded bands (90 atoms, 1 k-point, bands at 1 k-point): 34 min on 32 vCPUs (AMD EPYC).", "Together these used 21 vCPU-hours.", "Of these, the runs added for a random alloy's supercell (methods run: a learned potential, r²SCAN+rVV10, HSE06, r²SCAN+rVV10+SOC) used 21 vCPU-hours.", "A calculation may also rest on runs that weren't added for it.", "Its runs, timed or not, include those on its pure end members."]}}